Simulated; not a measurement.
{"formula": "Bi2S3", "space_group": "Pnma", "property": "point defect", "of": {"defect": "Sn on Bi's site", "site": ["Bi", "4c", 0.0133, 0.25, 0.1743]}, "method": {"name": "r²SCAN+rVV10 supercell at one k-point, searched from several starting structures in PBEsol, corrected for its size, and set against HSE06's band edges", "program": "VASP 6.6.1, with our DFT code for the band edges and the permittivity, and pydefect 0.10.1 for the correction", "known_error": "Twenty donors' levels were 0.15 eV from measured ones on average, but the seven deeper than 0.1 eV were 0.4 off and the worst 1.4; formation energies were 0.5 eV off for Schottky and Frenkel pairs, nearly all in halides, and a like calculation of neutral oxygen vacancies was 0.8 eV off."}, "notes": ["Only the nearest neighbours are listed, so longer bonds may be left out.", "The remaining notes are on the crystal's structure and ground state.", "Without spin–orbit coupling, the gap in r²SCAN+rVV10 of a compound of Pb, Bi or Po can be far wider than the real one, as it is in PbTe and Bi₂Te₃.", "With spin–orbit coupling a gap in r²SCAN+rVV10 is usually too narrow, so it needn't be nearer the real one than the gap without."], "caution": "The crystal's structure or ground state is in some doubt; see the notes after the results.", "values": {"host_band_gap_eV": 1.99, "stable_charges": [1, -1], "further_charges_may_be_stable": true, "transition_levels": [{"charges": "+1/-1", "above_valence_band_eV": 0.99, "below_conduction_band_eV": 1.0}], "formation_energy_with_fermi_level_at_valence_band_top_eV": {"+1": -0.3, "0": 0.72, "-1": 1.68}, "formation_energy_with_fermi_level_in_mid_gap_eV": 0.69, "growth_for_these_energies": {"favours_the_defect": "most", "chemical_potentials_from_elements_at_0_K_eV": {"Sn": -0.52, "Bi": -0.35}, "in_equilibrium_with": ["solid Sn₂S₃ from the Materials Project"]}, "capture_of_a_carrier": {"charge_before": 0, "captures": "electron", "zero_phonon_line_eV": 1.03, "relaxation_energy_eV": 0.35, "mean_phonon_energy_meV": 28, "huang_rhys_factor": 12.7, "classical_barrier_to_nonradiative_capture_eV": 0.32, "emission_peak_if_radiative_eV": 0.68, "emission_width_at_300_K_eV": 0.33}}, "structure": {"cell": {"a": 11.361, "b": 3.987, "c": 11.076}, "sites": [["Bi", "4c", 0.0133, 0.25, 0.1743], ["Bi", "4c", 0.3393, 0.25, 0.9672], ["S", "4c", 0.0491, 0.25, 0.6286], ["S", "4c", 0.2141, 0.25, 0.3067], ["S", "4c", 0.3784, 0.25, 0.5572]], "relaxed_in": "r²SCAN+rVV10", "starting_structure": "a measured one from the Crystallography Open Database"}, "ground_state": {"method": "r²SCAN+rVV10", "program": "our DFT code", "energy_above_hull_meV_per_atom": 0, "magnetic_order": "none"}, "notes_on_the_results": {"notes": ["Charges from +1 to −1 were calculated, in a supercell of 60 atoms whose images lie 11.1 Å apart. There, at one mean-value k-point, away from Γ, VASP relaxed eight defect structures with PBEsol, and then, with r²SCAN+rVV10, the best at each charge that the defect held. A relaxation stops, often at its first step in the second functional, once it is predicted to gain under 4 meV more in the first or 8 meV in the second, and that gain is counted. One that runs out of steps may have up to 50 meV left. The size correction (after Kumagai and Oba) uses a static permittivity of 19 to 95 by axis. Of two sites it is on the one that is lowest at a charge of −1, by 0.01 eV in PBEsol. Its other charges were started only there, and on another site its levels may differ.", "Aligned by the mean electrostatic potential, HSE06's valence-band top lies 0.29 eV below r²SCAN+rVV10's, and its conduction-band bottom 0.09 eV above r²SCAN+rVV10's, whose gap is 1.60 eV with the supercell's settings. These values leave out spin–orbit coupling, which narrows the ground state's gap by 0.47 eV. Unless it is said below, a deep level stays put while those edges move, so its depth changes by that edge's shift.", "The level (+1/−1) takes more than one electron at once, but there the charge 0 lies 0.03 eV higher, so near that a negative U isn't shown.", "At a charge of −1, it has 6 S at 2.71 to 3.10 Å, where Bi had 6 S at 2.68 to 3.04 Å. At a charge of +1, it has 6 S at 2.53 to 2.83 Å, where Bi had 6 S at 2.68 to 3.04 Å, and lies 0.3 Å off the site.", "At a charge of 0 the defect can capture an electron from the conduction-band bottom, which frees 1.03 eV. The atoms then move, by 2.6 amu^½ Å in mass-weighted distance, and give 0.35 eV to phonons, so the emission peaks at 0.68 eV. Of that relaxation, 0.12 eV is the correction for the cell's size, mostly for the ions' polarisation beyond it. The motion and its forces are only those within the cell. By the forces that set off that motion, the phonons' mean energy is 28 meV, and so the Huang–Rhys factor is 13. That makes the band 0.23 eV wide at half its height in the cold, and 0.33 eV at 300 K. The two states' parabolas cross 0.32 eV up, which is the classical barrier to capture without light. Any error in HSE06's gap passes into these energies. This capture is at the level (0/−1), 0.95 eV above the valence-band top and 1.03 eV below the conduction-band bottom. That isn't among the levels above, since the state at a charge of 0 misses being stable by 0.03 eV where it comes nearest. In that state, with one unpaired electron and 46% of the atoms' spin on one Sn and one S, it has 6 S at 2.59 to 3.05 Å, where Bi had 6 S at 2.68 to 3.04 Å. Stiff modes rule the phonons' mean energy, so the Huang–Rhys factor is a lower bound. In our tests in GaN, this method's emission peaks were 0.15 to 0.9 eV too low.", "With the Fermi level less than 0.30 eV above the valence-band top, or less than 0.31 eV below the conduction-band bottom, its energy is below zero, so it would form until it had pushed the Fermi level back.", "The remaining notes are on the crystal's structure and ground state.", "Only estimates put some other structures of this formula higher, so one may still be lower. They rest partly on a stored DFT result in ABINIT's r²SCAN, shifted by a fit to the scale of our DFT code's r²SCAN+rVV10, and partly on a structure that a learned potential relaxed, and DFT didn't."]}, "run_times": {"this_property": ["Our DFT code, r²SCAN single point, 2 runs (20 atoms): 8 s (20 k-points) and 15 s (90 k-points) on 4 vCPUs (AMD EPYC).", "Our DFT code, r²SCAN single point with band energies, 3 runs (20 atoms, 20 k-points): from 5 s (bands at 22 k-points) to 7 s (bands at 44 k-points) on 16 vCPUs (AMD EPYC), summing to 19 s.", "Our DFT code, r²SCAN single point with band energies, 3 runs (20 atoms): from 9 s (20 k-points, bands at 10 k-points) to 18 s (48 k-points, bands at 4 k-points) on 4 vCPUs (AMD EPYC), summing to 36 s.", "Our DFT code, HSE06 single point with band energies (20 atoms, 24 k-points, bands at 5 k-points): 73 s on 32 vCPUs (AMD EPYC).", "Our DFT code, r²SCAN DFPT Γ-point phonons, permittivity and Born charges with their ground state (20 atoms, 32 k-points, 108-point k-mesh for the density and further k-points of its own for the field's response): 1.8 min on 16 vCPUs (AMD EPYC).", "pydefect, finite-size charge corrections, 9 runs: 2 to 4 s each on 4 vCPUs (Intel Xeon), summing to 21 s.", "Its runs, timed or not, include those on the perfect crystal, and any on an element, but not those behind its hull of competing phases."]}}